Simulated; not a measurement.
{"series": "A free film of polar orthorhombic (Pca2₁) ZrO2 with (011) faces, 8 layers of cations thick, at +3% biaxial strain", "what_changes": "what cancels the polarisation's bound charge", "about": "These values are gathered from the members' own records, and the series may have further members that aren't given here. A pair of members is compared in the methods that have both. The methods disagree on it if two put it in opposite orders, each by more than any stated margin, and it's otherwise too close to tell if one is within that margin. Signs are counted likewise. A percentage is null where the mean size is within the margin. Agreement between methods doesn't show that they're right.", "quantities": [{"quantity": "the film's gap, in eV", "methods_and_checks": [{"for": ["nothing"], "about": "Single points, in VASP unless another code is named, on r²SCAN+rVV10 structures that the learned potential PET-MAD searched, at 0 K with static nuclei. One-shot HSE06 is HSE06's energy and levels on r²SCAN+rVV10's orbitals, without self-consistency. The crystals' ionisation energies in HSE06, one-shot or self-consistent, against 9 from photoemission on oxides and GaN: 7% off on average (our mark is 10%), and 3 are too large in size; the changes between them are 71% off (mark 50%), and 24 of 27 go the right way. This missed our marks. A search with twice the effort, from another seed, found a lower form, by over 0.02 J/m², in 0 of 40 bare films that keep their phase. The largest gain was 0.00 J/m², or 0% of their mean surface energy. The records give the forms so found, but a film with no such start may have missed as much. One-shot gaps are wider than self-consistent ones by 10% in TiO2, 32% in CeO2, and within 5% of them in our other compounds that had both."}, {"for": ["1 × (OH⁻ added on the polarisation's positive face and H⁺ added on its negative one)"], "about": "Single points, in VASP unless another code is named, on r²SCAN+rVV10 structures that the learned potential PET-MAD searched, at 0 K with static nuclei. One-shot HSE06 is HSE06's energy and levels on r²SCAN+rVV10's orbitals, without self-consistency. The crystals' ionisation energies in HSE06, one-shot or self-consistent, against 9 from photoemission on oxides and GaN: 7% off on average (our mark is 10%), and 3 are too large in size; the changes between them are 71% off (mark 50%), and 24 of 27 go the right way. This missed our marks. A search with twice the effort, from another seed, found a lower form, by over 0.02 J/m², in 3 of 34 films with an ending or moved ions that keep their phase. The largest gain was 0.09 J/m², or 8% of their mean surface energy. The records give the forms so found, but a film with no such start may have missed as much. With hydrogen on the faces, the levels depend on which of several nearly tied arrangements is lowest. In 33 of our first 94 watered films with several forms, those within 0.1 eV of each other differed by over 0.5 eV in the vacuum's step, and by up to 1.9 eV, or 30% of an ionisation energy. One-shot gaps are wider than self-consistent ones by 10% in TiO2, 32% in CeO2, and within 5% of them in our other compounds that had both."}], "members": [{"member": "nothing", "note": "It has left its phase, as it was cut.", "r²SCAN+rVV10": 4.26, "one-shot HSE06": 5.45, "HSE06": 5.33}, {"member": "1 × (OH⁻ added on the polarisation's positive face and H⁺ added on its negative one)", "note": "Its faces have over 11 μC/cm² of uncancelled charge.", "r²SCAN+rVV10": 3.48, "one-shot HSE06": 4.66}], "agreement": {"margin": 0.05, "all methods": {"on_each_member's_sign": {"agree": 2, "disagree": 0}, "on_each_pair's_order": {"agree": 1, "disagree": 0}}, "one-shot HSE06 against r²SCAN+rVV10": {"on_each_member's_sign": {"agree": 2, "disagree": 0}, "on_each_pair's_order": {"agree": 1, "disagree": 0}, "mean_difference": 1.19, "mean_absolute_difference_as_percent_of_the_mean_size": 30.6, "mean_absolute_difference_in_changes_between_members_as_percent_of_their_mean_size": 1.3}}}, {"quantity": "the vacuum's level beside the polarisation's negative face, over that beside its positive one, in eV", "methods_and_checks": [{"for": ["nothing"], "about": "Single points, in VASP unless another code is named, on r²SCAN+rVV10 structures that the learned potential PET-MAD searched, at 0 K with static nuclei. One-shot HSE06 is HSE06's energy and levels on r²SCAN+rVV10's orbitals, without self-consistency. It hasn't been checked against measurements. A search with twice the effort, from another seed, found a lower form, by over 0.02 J/m², in 0 of 40 bare films that keep their phase. The largest gain was 0.00 J/m², or 0% of their mean surface energy. The records give the forms so found, but a film with no such start may have missed as much."}, {"for": ["1 × (OH⁻ added on the polarisation's positive face and H⁺ added on its negative one)"], "about": "Single points, in VASP unless another code is named, on r²SCAN+rVV10 structures that the learned potential PET-MAD searched, at 0 K with static nuclei. One-shot HSE06 is HSE06's energy and levels on r²SCAN+rVV10's orbitals, without self-consistency. It hasn't been checked against measurements. A search with twice the effort, from another seed, found a lower form, by over 0.02 J/m², in 3 of 34 films with an ending or moved ions that keep their phase. The largest gain was 0.09 J/m², or 8% of their mean surface energy. The records give the forms so found, but a film with no such start may have missed as much. With hydrogen on the faces, the levels depend on which of several nearly tied arrangements is lowest. In 33 of our first 94 watered films with several forms, those within 0.1 eV of each other differed by over 0.5 eV in the vacuum's step, and by up to 1.9 eV, or 30% of an ionisation energy."}], "members": [{"member": "nothing", "note": "It has left its phase, as it was cut.", "r²SCAN+rVV10": 0.0, "r²SCAN": 0.0, "PBEsol": 0.0, "LDA": 0.0}, {"member": "1 × (OH⁻ added on the polarisation's positive face and H⁺ added on its negative one)", "note": "Its faces have over 11 μC/cm² of uncancelled charge.", "r²SCAN+rVV10": -1.67, "r²SCAN": -1.7, "PBEsol": -1.51, "LDA": -1.48}], "agreement": {"margin": 0.05, "all methods": {"on_each_member's_sign": {"agree": 1, "disagree": 0, "too_close_to_tell": 1}, "on_each_pair's_order": {"agree": 1, "disagree": 0}}, "r²SCAN against r²SCAN+rVV10": {"on_each_member's_sign": {"agree": 1, "disagree": 0, "too_close_to_tell": 1}, "on_each_pair's_order": {"agree": 1, "disagree": 0}, "mean_difference": -0.015, "mean_absolute_difference_as_percent_of_the_mean_size": 1.8, "mean_absolute_difference_in_changes_between_members_as_percent_of_their_mean_size": 1.8}, "PBEsol against r²SCAN+rVV10": {"on_each_member's_sign": {"agree": 1, "disagree": 0, "too_close_to_tell": 1}, "on_each_pair's_order": {"agree": 1, "disagree": 0}, "mean_difference": 0.08, "mean_absolute_difference_as_percent_of_the_mean_size": 9.6, "mean_absolute_difference_in_changes_between_members_as_percent_of_their_mean_size": 9.6}, "LDA against r²SCAN+rVV10": {"on_each_member's_sign": {"agree": 1, "disagree": 0, "too_close_to_tell": 1}, "on_each_pair's_order": {"agree": 1, "disagree": 0}, "mean_difference": 0.095, "mean_absolute_difference_as_percent_of_the_mean_size": 11.4, "mean_absolute_difference_in_changes_between_members_as_percent_of_their_mean_size": 11.4}}}]}